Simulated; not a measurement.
{"formula": "Ba2Co2As2N", "space_group": "P-1", "property": "altermagnetism and spin splitting", "method": {"name": "r²SCAN", "program": "dft", "known_error": "Its classing of a given order agreed with a second analysis for all 137 antiferromagnets in our tests, so it is as sure as the calculated order and structure."}, "notes": ["The remaining notes are on the crystal's structure and ground state.", "r²SCAN can give a metal moments that are too large, or that the real one lacks, and can choose the wrong order.", "r²SCAN puts the magnetic metals Cr, Fe and Co too low in energy beside many of their compounds, so this crystal's energy above the hull may be too high."], "structure": {"cell": {"a": 4.136, "b": 6.161, "c": 6.669, "alpha": 98.41, "beta": 107.58, "gamma": 107.48}, "sites": [["Ba", "2i", 0.248, 0.7967, 0.6925], ["Co", "2i", 0.0666, 0.2689, 0.9256], ["As", "2i", 0.4447, 0.6292, 0.2235], ["N", "1a", 0, 0, 0]], "relaxed_in": "r²SCAN", "starting_structure": "a calculated one from the Alexandria database"}, "values": {"is_altermagnet": false, "largest_spin_moment_within_a_sphere_μB": 1.45}, "ground_state": {"method": "r²SCAN", "program": "dft", "energy_above_hull_meV_per_atom": 4, "magnetic_order": "antiferromagnetic"}, "notes_on_the_results": {"notes": ["In the calculated order, spins are opposed in all of the Co–Co pairs at 3.14 Å and in all at 3.53 Å. The real crystal's pattern can be another.", "It isn't an altermagnet, since a translation takes one spin's atoms to the other's, which makes the two spins' bands the same at every k-point. None of the orders that were searched is one.", "The remaining notes are on the crystal's structure and ground state.", "The crystal's relaxation began in space group C2/m with 7 atoms in the primitive cell, and didn't keep that symmetry."]}}